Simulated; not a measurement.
{"formula": "NaYMnWO6", "space_group": "P2_1", "property": "magnetic ground state among collinear orders", "method": {"name": "r²SCAN+U (U = 1.7 eV on Mn and 3 eV on W)", "program": "dft", "known_error": "On oxides and halides with a U in our tests, it told rightly whether a magnet has a net moment or is an antiferromagnet in 158 of 184, missed measured ordered moments by 0.3 μB on average, and gave an order to 10 of 11 that really have none. Its competing phases and elements may have used any of our builds. Put on one zero, their energies agreed within 0.13 meV per atom in nine of ten, but about one magnetic run in fifty ended in another state."}, "notes": ["The moments are spins alone, and a site's is that within a sphere whose radius is about 0.4 of its atom's shortest bond.", "A label such as O4 counts that element's sites, in the structure's order.", "The values with spin–orbit coupling rest on a further run, with no atom moved and the spins started along c. All the others leave it out.", "In our tests on oxides of divalent Mn or Ni, the gap in r²SCAN with a U was mostly too narrow, by up to 1.8 eV.", "With spin–orbit coupling a gap in r²SCAN+U is usually too narrow, so it needn't be nearer the real one than the gap without."], "caution": "Some of these results are doubtful; see the notes after them.", "values": {"magnetic_order": "antiferromagnetic", "kind_of_order_is_decided_in_this_method": true, "net_moment_μB_per_formula_unit": 0.0, "site_moments_μB": {"Mn": [4.16, -4.16], "O4": [0.03, -0.03]}, "with_spin_orbit": {"sizes_of_spin_moments_μB": {"Mn": 4.16}}, "without_it_on_the_same_k_points": {"sizes_of_spin_moments_μB": {"Mn": 4.16}}, "list_of_orders": [{"order": "the ground state's order (spins opposed in all of the Mn–Mn pairs at 5.39 Å, half at 5.46 Å, half at 5.59 Å and none at 5.63 Å)", "energy_meV_per_magnetic_atom": -4.1}, {"order": "spins opposed in all of the Mn–Mn pairs at 5.39 Å, half at 5.46 Å, none at 5.59 Å and all at 5.63 Å", "energy_meV_per_magnetic_atom": -3.2}, {"order": "spins opposed in none of the Mn–Mn pairs at 5.39 Å, half at 5.46 Å, 3/4 at 5.59 Å and half at 5.63 Å", "energy_meV_per_magnetic_atom": -3.2}, {"order": "spins opposed in all of the Mn–Mn pairs at 5.39 Å, half at 5.46 Å, 3/4 at 5.59 Å and half at 5.63 Å", "energy_meV_per_magnetic_atom": -2.7}, {"order": "parallel spins", "energy_meV_per_magnetic_atom": 0}]}, "structure": {"cell": {"a": 5.393, "b": 5.586, "c": 7.897, "beta": 90.22}, "sites": [["Na", "2a", 0.2483, 0, 0.499], ["Y", "2a", 0.234, 0.1001, 0.9989], ["Mn", "2a", 0.2519, 0.545, 0.7432], ["W", "2a", 0.263, 0.5346, 0.2594], ["O", "2a", 0.0306, 0.8428, 0.8193], ["O", "2a", 0.0689, 0.808, 0.1792], ["O", "2a", 0.1694, 0.5729, 0.48], ["O", "2a", 0.3637, 0.4923, 0.0066], ["O", "2a", 0.4092, 0.2303, 0.2844], ["O", "2a", 0.4395, 0.1994, 0.724]], "relaxed_in": "r²SCAN+U (U = 1.7 eV on Mn and 3 eV on W)", "starting_structure": "a calculated one from the Materials Project"}, "ground_state": {"method": "r²SCAN+U", "program": "dft", "energy_above_hull_meV_per_atom": 0}, "notes_on_the_results": {"notes": ["By their coarse meshes of k-points, the list's energies can be several meV off.", "Spins are opposed in all of the Mn–Mn pairs at 5.39 Å and in half at 5.46 Å. The spins form alternating (101) layers, 4.4 Å apart.", "This is the lowest state found from ten collinear starts. The list's distances and energies, per Mn, are from rougher runs with fewer k-points, on the structure relaxed from parallel spins. With the full k-points, and relaxed only where that promised a gain, this state lies 4.1 meV per Mn below parallel spins. Relaxing this order promised next to no gain, so its structure is the one to which the parallel start relaxed. The list leaves out further states, from −2.1 up.", "The ground state's band edges weren't searched for again with spin–orbit coupling, so its gap with that may be too wide."]}}